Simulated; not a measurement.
{"formula": "Sn3AsSe6", "space_group": "P2_1/m", "property": "band gap", "method": {"name": "HSE06, without phonons or spin–orbit coupling, but for the values that name the coupling", "program": "dft", "known_error": "In our tests HSE06 closed several narrow gaps, of up to 0.3 eV, and an optical one of 0.75 eV. A zero can also be false where the real crystal has a lower symmetry."}, "notes": ["The calculation keeps the crystal's symmetry, so it could miss a gap that needs orbitals or charges to order, or atoms to pair."], "structure": {"cell": {"a": 9.443, "b": 3.892, "c": 14.243, "beta": 97.83}, "sites": [["Sn", "2e", 0.0499, 0.25, 0.1529], ["Sn", "2e", 0.4435, 0.25, 0.7263], ["Sn", "2e", 0.8504, 0.25, 0.4268], ["As", "2e", 0.6588, 0.25, 0.9529], ["Se", "2e", 0.1414, 0.25, 0.439], ["Se", "2e", 0.1507, 0.25, 0.7091], ["Se", "2e", 0.1654, 0.25, 0.9826], ["Se", "2e", 0.5395, 0.25, 0.1162], ["Se", "2e", 0.5586, 0.25, 0.4068], ["Se", "2e", 0.7514, 0.25, 0.7833]], "relaxed_in": "r²SCAN+rVV10", "starting_structure": "a calculated one from the Alexandria database"}, "values": {"band_gap_eV": 0.0, "band_gap_with_spin_orbit_eV": 0.0}, "ground_state": {"method": "r²SCAN+rVV10", "program": "dft", "energy_above_hull_meV_per_atom": 72, "band_gap_eV": 0.0, "band_gap_with_spin_orbit_eV": 0.0, "magnetic_order": "none"}, "notes_on_the_results": {"notes": ["When HSE06 is made self-consistent with spin–orbit coupling, there is still no gap."]}, "run_times": {"this_property": ["HSE06 single point with band energies (20 atoms, 30 k-points, bands at 10 k-points): 49 s on 32 vCPUs (AMD EPYC).", "r²SCAN+SOC single point with band energies (20 atoms, 60 k-points, with a search for the band edges over many further k-points): 41 s on 16 vCPUs (AMD EPYC).", "HSE06+SOC single point with band energies (20 atoms, 30 k-points, bands at 3 k-points): 22 min on 8 vCPUs (AMD EPYC).", "r²SCAN single point (20 atoms, 20 k-points): 14 s on 4 vCPUs (AMD EPYC).", "r²SCAN single point (20 atoms, 192 k-points): 21 s on 16 vCPUs (AMD EPYC).", "r²SCAN single point with band energies (20 atoms, 96 k-points, bands at 157 k-points): 51 s on 16 vCPUs (AMD EPYC).", "Together these used 3.9 vCPU-hours."]}}